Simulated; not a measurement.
{"formula": "CaNi4O8", "space_group": "R-3m", "property": "a calculation that gave no result", "of": {"calculation": "a core-hole calculation", "settings": {"element": "Ni", "functional": "r2scan+u"}}, "method": {"name": "a core-hole calculation in r²SCAN+U, for the crystal as relaxed in r²SCAN+U (U = 2.4 eV on Ni)", "program": "dft"}, "notes": ["The remaining notes are on the crystal's structure and ground state.", "In our tests on oxides of divalent Mn or Ni, the gap in r²SCAN with a U was mostly too narrow, by up to 1.8 eV.", "r²SCAN+U can choose the wrong magnetic order, or give one to a crystal that really has none."], "structure": {"cell": {"a": 5.662, "c": 16.746}, "sites": [["Ca", "3a", 0, 0, 0], ["Ni", "3b", 0, 0, 0.5], ["Ni", "9d", 0.5, 0, 0.5], ["O", "6c", 0, 0, 0.2233], ["O", "18h", 0.1557, 0.8443, 0.1073]], "relaxed_in": "r²SCAN+U (U = 2.4 eV on Ni)", "starting_structure": "a calculated one from the Materials Project"}, "ground_state": {"method": "r²SCAN+U", "program": "dft", "energy_above_hull_meV_per_atom": 24, "magnetic_order": "antiferromagnetic"}, "notes_on_the_results": {"notes": ["The DFT code gave no binding energy, since with the hole the supercell's moments or occupations changed by more than it allows for a hole."]}, "run_times": {"this_calculation": ["r²SCAN+U single point (26 atoms, 36 k-points, spin-polarised): 11 s on 16 vCPUs (AMD EPYC).", "PBEsol+U DFPT permittivity and Born charges with their ground state (26 atoms, 98 k-points, 128-point k-mesh for the field's response in a reduced basis, spin-polarised): 8.4 min on 32 vCPUs (AMD EPYC).", "pydefect, image-charge correction: 2 s on 4 vCPUs (AMD EPYC).", "r²SCAN+U ΔSCF core-level binding energy from a ground state and a core-hole run (78 atoms, 12 k-points, spin-polarised): 4.3 min on 16 vCPUs (AMD EPYC).", "r²SCAN+U ΔSCF core-level binding energy from a ground state and a core-hole run, with its final state rejected (78 atoms, 12 k-points, spin-polarised): 5.5 min on 16 vCPUs (AMD EPYC).", "Together these used 7.2 vCPU-hours."]}}